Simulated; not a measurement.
{"formula": "LaCoCuGa2", "space_group": "P4/nmm", "property": "altermagnetism and spin splitting", "method": {"name": "r²SCAN", "program": "dft", "known_error": "Its classing of a given order agreed with a second analysis for all 137 antiferromagnets in our tests, so it is as sure as the calculated order and structure."}, "notes": ["In the calculated order, spins are opposed in all of the Co–Co pairs at 3.69 Å and in none at 4.39 Å. The real crystal's pattern can be another.", "The remaining notes are on the crystal's structure and ground state.", "r²SCAN puts the magnetic metals Cr, Fe and Co too low in energy beside many of their compounds, so one that has been made can seem unstable, most of all where that element is among its competing phases.", "r²SCAN can give a metal moments that are too large, or that the real one lacks, and can choose the wrong order."], "structure": {"origin_choice": 2, "cell": {"a": 4.386, "c": 9.345}, "sites": [["La", "2c", 0.25, 0.25, 0.2403], ["Co", "2c", 0.25, 0.25, 0.6068], ["Cu", "2a", 0.75, 0.25, 0], ["Ga", "2b", 0.75, 0.25, 0.5], ["Ga", "2c", 0.25, 0.25, 0.8614]], "relaxed_in": "r²SCAN", "starting_structure": "a calculated one from the Open Quantum Materials Database"}, "values": {"is_altermagnet": false, "largest_spin_moment_within_a_sphere_μB": 1.28}, "ground_state": {"method": "r²SCAN", "program": "dft", "energy_above_hull_meV_per_atom": 124, "magnetic_order": "antiferromagnetic"}, "notes_on_the_results": {"notes": ["It isn't an altermagnet, since a translation takes one spin's atoms to the other's, which makes the two spins' bands the same at every k-point. None of the orders that were searched is one."]}}